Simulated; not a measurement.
{"formula": "CaYInBr6", "space_group": "P-31c", "property": "band gap", "method": {"name": "HSE06, without phonons or spin–orbit coupling, but for the values that name the coupling", "program": "dft", "known_error": "In our tests on 31 oxides and halides of Zn, Cd, Ga, In, Ge, Sn or Sb, HSE06's gap was nearly always narrower than the measured one, by 0.55 eV on average."}, "values": {"band_gap_eV": 3.75, "gap_type": "indirect", "valence_top_at": "Γ", "conduction_bottom_at": "M", "least_direct_gap_eV": 3.95, "least_direct_gap_at": "Γ", "band_gap_with_spin_orbit_eV": 3.72}, "structure": {"cell": {"a": 7.354, "c": 13.579}, "sites": [["Ca", "2c", "1/3", "2/3", 0.25], ["Y", "2d", "2/3", "1/3", 0.25], ["In", "2b", 0, 0, 0], ["Br", "12i", 0.0087, 0.3742, 0.6304]], "relaxed_in": "r²SCAN+rVV10", "starting_structure": "a calculated one from the Alexandria database"}, "ground_state": {"method": "r²SCAN+rVV10", "program": "dft", "energy_above_hull_meV_per_atom": 23, "band_gap_eV": 3.16, "magnetic_order": "none"}, "notes_on_the_results": {"notes": ["The gap with spin–orbit coupling is HSE06's, less the 0.03 eV that the coupling takes from the gap in r²SCAN on this structure."]}, "run_times": {"this_property": ["HSE06 single point with band energies (18 atoms, 12 k-points, bands at 4 k-points): 46 s on 16 vCPUs (Intel Xeon).", "r²SCAN single point, 2 runs (18 atoms): 12 s (18 k-points) and 15 s (75 k-points) on 4 vCPUs (Intel Xeon).", "r²SCAN single point with band energies (18 atoms, 18 k-points, bands at 29 k-points): 16 s on 16 vCPUs (Intel Xeon).", "r²SCAN single point with band energies (18 atoms, 18 k-points, bands at 9 k-points): 31 s on 4 vCPUs (Intel Xeon).", "r²SCAN+SOC single point with band energies (18 atoms, 18 k-points, with a search for the band edges over many further k-points): 24 s on 16 vCPUs (Intel Xeon).", "Together these used 27 vCPU-minutes.", "Of these, the runs added for a study of the band edges with spin–orbit coupling (methods run: r²SCAN, r²SCAN+SOC) used 15 vCPU-minutes.", "A calculation may also rest on runs that weren't added for it."]}}